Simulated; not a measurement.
{"formula": "Rb2TeI6", "space_group": "Fm-3m", "property": "relaxed structure and ground state", "method": {"name": "r²SCAN+D4", "program": "dft", "in_general": "The crystal is relaxed with density functional theory in a plane-wave PAW code, using r²SCAN+D4, with spin. That is r²SCAN, a meta-GGA functional, with the D4 correction for dispersion forces. DFT starts from a learned potential's guess (PET-MAD or PET-OMat) where that lies near the starting structure, and from the starting structure too where the guess goes far. A few collinear magnetic orders are tried wherever a moment survives, and the relaxation keeps the starting symmetry unless such an order lowers it. All this is at 0 K, for perfectly ordered crystals, without zero-point energy, spin–orbit coupling or a Hubbard U. D4 adds an attraction between pairs of atoms, whose strength goes by their elements, their numbers of neighbours and their estimated charges, and a term for triples. For many elements the pairs' strength can change abruptly with the number of neighbours, which put steps of up to 40 meV per atom in the energies of their measured crystals as we scaled the cells. Such steps turned up with Be, Na, Mg, K, Ca, Cr, Mn, Fe, Co, Ni, Rb, Sr, Tc, Ru, Pd, In, Sn, Cs, Ba, Eu, Re, Os, Tl and Pb, though seldom with some of them. Smaller ones, of up to about 7 meV per atom, also turned up with some of the other elements, most often Mo and W.", "caveats": ["Spin–orbit coupling, which is left out, may narrow this gap. In our tests on 207 iodides, pooled over methods from PBE and r²SCAN to hybrids and G₀W₀, it took 0.2 eV off the gap in the median, and up to 0.5."]}, "notes": ["The dispersion term of r²SCAN+D4 can change abruptly with an atom's number of neighbours. As we scaled measured crystals' cells, this put steps of up to 11 meV per atom in the energies of some with Rb. We didn't check this crystal or its elements' references for such a step. One could make its cell and energy wrong."], "values": {"volume_Å3_per_atom": 44.12, "density_g_per_cm3": 4.43, "formation_energy_eV_per_atom": -0.878, "band_gap_eV": 1.47, "least_direct_gap_eV": 1.82, "magnetic_order": "none"}, "structure": {"cell": {"a": 11.667}, "sites": [["Rb", "8c", 0.25, 0.25, 0.25], ["Te", "4a", 0, 0, 0], ["I", "24e", 0.2521, 0, 0]], "relaxed_in": "r²SCAN+D4", "starting_structure": "a calculated one from the Materials Cloud three-dimensional crystals database, as copied in the data set Massive Atomic Diversity", "before_relaxation": {"space_group": "Fm-3m", "cell": {"a": 11.494}, "sites": [["Rb", "8c", 0.25, 0.25, 0.25], ["Te", "4a", 0, 0, 0], ["I", "24e", 0.2546, 0, 0]]}}, "notes_on_the_results": {"notes": ["Relaxed Rb₂TeI₆: space group Fm-3m, 9 atoms in the primitive cell, 44.12 Å³ per atom, 4.43 g/cm³", "Neighbours: Rb has 12 I at 4.13 Å [RbI₁₂ cuboctahedron]. Te has 6 I at 2.94 Å [TeI₆ octahedron]. I has 1 Te at 2.94 Å and 4 Rb at 4.13 Å.", "Formation energy: −0.878 eV per atom, from bcc Rb (space group Im-3m), trigonal Te (space group P3_121) and solid I₂ (space group Cmce).", "Magnetism: no moments survive from a start with parallel spins.", "Band gap (r²SCAN+D4): 1.47 eV, indirect, from Γ to L. The least direct gap is 1.82 eV, at L. Spin–orbit coupling, which is left out, may narrow this gap. In our tests on 207 iodides, pooled over methods from PBE and r²SCAN to hybrids and G₀W₀, it took 0.2 eV off the gap in the median, and up to 0.5."]}, "run_times": {"this_calculation": ["r²SCAN+D4 single point (9 atoms, 3×3×3 k-mesh, spin-polarised): 8 s on 4 vCPUs (AMD EPYC).", "r²SCAN+D4 relaxation, 2 runs (9 atoms): 7 s (3×3×3 k-mesh, 5 steps) and 8 s (5×5×5 k-mesh, 2 steps) on 4 vCPUs (AMD EPYC).", "r²SCAN+D4 single point with band energies, 2 runs (9 atoms, 3×3×3 k-mesh): 8 s (bands at 13 k-points) and 15 s (bands at 22 k-points) on 4 vCPUs.", "Together these used 3.1 vCPU-minutes."]}}